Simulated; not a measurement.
{"formula": "La3Pd8Ag", "space_group": "R3m", "property": "orbital make-up of the electronic states", "method": {"name": "r²SCAN, with Löwdin's projections of the states", "program": "our DFT code", "known_error": "In our tests on 61 crystals, our DFT code and VASP agreed within 0.05 eV on a centre and 1 point on a share nine times in ten, but another choice of orbitals often changes a share by 10 to 60% of itself, and typically moves a centre by 0.1 eV, or by 0.3 for an early metal's d and 0.7 for a metal's p."}, "notes": ["Our DFT code projects the states on free atoms' orbitals, made orthogonal by Löwdin's method, and our own script averages over energy, so counts and shares are approximate.", "A shell's centre is the mean energy of the middle 80% of its filled states, over all its element's atoms, and its marks are the means around their 10% and 90% points. Its count includes its share of the bonds, so a formally empty shell has one too.", "Energies are from the Fermi level, and states are counted down to −12 eV, or −17 for La 5d. A shell may have gaps between its marks, so its centre is a mean and needn't be a level. Weight in a distant band can pull a mark far out, and the centre too.", "Densities of states are of both spins, and are converged to about 5%, except beside narrow peaks and in dips. Those at the Fermi level are averaged over about 0.1 eV, so beside a steep edge they take in its tail.", "The rest of the states lies in shells that aren't named, such as most elements' outer s, or in no orbital, as between the atoms. Most metals' empty p shells aren't projected on, so their neighbours' counts and shares take in part of that weight.", "The d shell of La is wide enough to take in part of the neighbours' states, so its weight in the filled states and at the Fermi level can be too high.", "The f shell of La is empty in the free atom, so its count is mixed in from other states, and its weight in the filled states and at the Fermi level depends much on the projection."], "values": {"filled_shells": {"La 5d": {"electrons_per_atom": 2.1, "centre_eV": -2.85, "lower_mark_eV": -4.8, "upper_mark_eV": -0.6}, "La 4f": {"electrons_per_atom": 0.2, "centre_eV": -2.43, "lower_mark_eV": -4.3, "upper_mark_eV": -0.6}, "Pd 4d": {"electrons_per_atom": 9.3, "centre_eV": -2.93, "lower_mark_eV": -4.5, "upper_mark_eV": -1.4}, "Ag 4d": {"electrons_per_atom": 9.8, "centre_eV": -4.62, "lower_mark_eV": -5.1, "upper_mark_eV": -3.2}}, "states_at_the_fermi_level_per_eV_per_atom": 0.33, "mean_states_per_eV_per_atom_in_ranges_from_the_fermi_level": {"−1.5 to 0 eV": 0.62, "−0.3 to 0 eV": 0.26, "0 to 0.3 eV": 0.4, "0 to 1.5 eV": 0.6}, "shares_at_the_fermi_level_percent": {"La 5d": 33, "Pd 4d": 28, "La 4f": 3, "the rest": 35}, "states_at_the_fermi_level_per_eV_per_atom_of_its_element": {"La 5d": 0.45, "La 4f": 0.039, "Pd 4d": 0.14, "Ag 4d": 0.017}}, "structure": {"cell": {"a": 5.453, "c": 26.979}, "sites": [["La", "3a", 0, 0, 0], ["La", "3a", 0, 0, 0.1308], ["La", "3a", 0, 0, 0.5213], ["Pd", "3a", 0, 0, 0.3211], ["Pd", "3a", 0, 0, 0.8214], ["Pd", "9b", 0.1669, 0.8331, 0.4046], ["Pd", "9b", 0.1681, 0.8319, 0.9045], ["Ag", "3a", 0, 0, 0.6411]], "relaxed_in": "r²SCAN", "starting_structure": "a calculated one from the Alexandria database"}, "ground_state": {"method": "r²SCAN", "program": "our DFT code", "energy_above_hull_meV_per_atom": 21, "magnetic_order": "none"}, "notes_on_the_results": {"notes": ["Within 1.5 eV of the Fermi level the density of states, per eV and atom and averaged over about 0.1 eV, is highest (1.47) at the lower end of that range. Within 1.5 eV of the Fermi level it is lowest (0.22) at −0.10 eV."]}, "run_times": {"this_property": ["Our DFT code, r²SCAN single point with density of states (12 atoms, 8×8×8 k-mesh, 14×14×14 k-mesh for the density of states): 2.0 min on 16 vCPUs (AMD EPYC)."]}}